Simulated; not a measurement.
{"formula": "Co3Ge2", "space_group": "P-6m2", "property": "relaxed structure and formation energy", "method": {"name": "r²SCAN", "program": "dft", "known_error": "On magnetic metals in our tests, it missed measured formation enthalpies by 0.08 eV per atom and volumes by 2% on average. Its competing phases and elements may have used any of our builds. Put on one zero, their energies agreed within 0.13 meV per atom in nine of ten, but about one magnetic run in fifty ended in another state."}, "notes": ["A learned potential took the relaxation's first steps, and DFT finished it. No distortion of lower symmetry was looked for, except any that an order of spins or orbitals brings, so the crystal may be unstable against one.", "The hull is built from a list of measured and predicted phases of these elements, in the same method. Most of those were relaxed by a learned potential and then loosely by DFT, which in a few left the potential's cell as it was.", "In our tests the cohesive energies of 22 transition metals missed by 0.4 eV per atom on average, and a compound carries its elements' errors in proportion.", "The states at the Fermi level are averaged over about 0.1 eV.", "A label such as Co1 counts that element's sites, in the structure's order.", "The formation energy is relative to ferromagnetic fcc Co (lower in r²SCAN than its usual form) and diamond Ge.", "The relaxed crystal is itself among the listed phases, one from the Materials Project.", "r²SCAN puts the magnetic metals Cr, Fe and Co too low in energy beside many of their compounds, so one that has been made can seem unstable, most of all where that element is among its competing phases. In our tests, the formation energies of CoSb, Co₂P, Zr₂Co, HfCo₂, FeGe, FeSi and Cr₃Si lay about 0.1 to 0.2 eV per atom above measured ones, but those of Pt's alloys with Cr or Fe (CrPt₃, FePt, FePt₃ and Fe₃Pt) lay about as far below.", "A non-collinear magnetic order, of which none was calculated, may be lower.", "r²SCAN can give a metal moments that are too large, or that the real one lacks, and can choose the wrong order."], "caution": "Some of these results are doubtful; see the notes after them.", "values": {"formation_energy_eV_per_atom": 0.021, "energy_above_hull_meV_per_atom": 104, "cohesive_energy_eV_per_atom": 4.37, "band_gap_eV": 0.0, "states_at_fermi_level_per_eV_per_atom": 0.89, "unenhanced_sommerfeld_coefficient_mJ_per_K2_per_mol_of_atoms": 2.1, "density_g_per_cm3": 8.34, "volume_Å3_per_atom": 12.82, "magnetic_order": "antiferromagnetic", "kind_of_order_is_decided_in_this_method": true, "net_moment_μB_per_formula_unit": 0.0, "dimensions_of_bonding": 3, "is_polar": false, "nearest_neighbours_Å": {"Co–Ge": 2.26, "Co–Co": 2.32}, "neighbours": {"Co1": "5 Ge (3 at 2.26 and 2 at 2.41 Å) and 6 Co at 2.58 Å", "Co2": "5 Co (1 at 2.32, 1 at 2.50 and 3 at 2.58 Å) and 6 Ge (3 at 2.54 and 3 at 2.58 Å)", "Ge1": "8 Co (2 at 2.41 and 6 at 2.54 Å)", "Ge2": "9 Co (3 at 2.26 and 6 at 2.58 Å)"}, "shortest_distances_of_other_pairs_Å": {"Ge–Ge": 3.31}, "lowest_mixture_of_other_formulas": [{"formula": "CoGe", "space_group": "Pnma", "share_of_atoms": 0.8, "formation_energy_eV_per_atom": -0.104, "structure_is_by_analogy": true}, {"formula": "Co", "share_of_atoms": 0.2}], "energy_above_that_mixture_meV_per_atom": 104}, "structure": {"cell": {"a": 3.919, "c": 4.819}, "sites": [["Co", "1a", 0, 0, 0], ["Co", "2h", "1/3", "2/3", 0.2594], ["Ge", "1b", 0, 0, 0.5], ["Ge", "1e", "2/3", "1/3", 0]], "relaxed_in": "r²SCAN", "before_relaxation": {"source": "a calculated one from the Alexandria database", "space_group": "P-6m2", "cell": {"a": 3.926, "c": 4.868}, "sites": [["Co", "1a", 0, 0, 0], ["Co", "2h", "1/3", "2/3", 0.2584], ["Ge", "1b", 0, 0, 0.5], ["Ge", "1e", "2/3", "1/3", 0]]}}, "notes_on_the_results": {"notes": ["Another structure of this formula, one from OQMD in space group R-3m, lies 45 meV per atom below the crystal. That structure has a formation energy of −0.025 eV per atom and 13.0 Å³ per atom, and is listed with 10 atoms in its primitive cell. On its own mesh of k-points, that structure's gap is zero in r²SCAN.", "In its magnetic order, a distortion strains the crystal by up to 0.4%, which is averaged out in the structure that is given."]}, "run_times": {"relaxation_and_ground_state": ["The learned potential PET-OMat, first guess at the structure, which DFT may not use (5 atoms): 9 s on 4 vCPUs (AMD EPYC).", "r²SCAN single point, 14 runs: from 7 s (5 atoms, 800 k-points, light settings) to 35 s (10 atoms, 400 k-points, spin-polarised, light settings) on 4 vCPUs (AMD EPYC), summing to 4.5 min.", "r²SCAN single point, 4 runs (10 atoms, spin-polarised): from 11 s (432 k-points, light settings) to 37 s (980 k-points) on 16 vCPUs (AMD EPYC), summing to 82 s.", "r²SCAN relaxation (5 atoms, 800 k-points, spin-polarised, 5 steps): 22 s on 4 vCPUs (AMD EPYC).", "r²SCAN relaxation (10 atoms, 280 k-points, spin-polarised, 6 steps): 19 s on 16 vCPUs (AMD EPYC).", "r²SCAN single point with band energies (10 atoms, 980 k-points, bands at 290 k-points, spin-polarised): 43 s on 16 vCPUs (AMD EPYC).", "Together these used 58 vCPU-minutes."]}}